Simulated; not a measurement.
{"step": "Mo(HN(CH3)2)N* → MoN* + HN(CH3)2*", "face": "β-Mo₂N(001)", "about": "Part of a network of reactions for the thermal atomic layer deposition of Mo2N on itself. The slab was cut from the crystal at rev-vdW-DF2's lattice (a = 4.244, c = 7.987 Å), and is 10.3 Å thick, with its lowest 67% of atoms held and Mo and N outermost. In rev-vdW-DF2 it had the lowest surface energy of 12 endings with the film's own formula, of 8 low-index faces that aren't polar, each in its smallest cell. In rev-vdW-DF2's tests of this slab with Cl, CO and an adatom, a finer k-mesh than the energies' moved an energy of adsorption by up to 0.03 eV (1.3%), a wider cell (where the site was the same) by 0.01 eV (0.4%), and more held layers by 0.01 eV (0.6%), where the percentages are of those energies' mean size. In rev-vdW-DF2 3.5% of the bulk crystal's phonon modes are imaginary, down to 125i cm⁻¹, so it may distort, though this slab didn't. By that functional's static energies this ending would take up more N wherever the film is stable, so a lone fragment here binds to a face that would probably be partly covered. Vibrations are taken on a rigid slab, so by the reduced mass the stretch of a bond to one of its N, other than H's, can be a quarter or more too low. The film is taken to be this form of the crystal, though it may grow in another, or be amorphous.", "method": "Plane-wave PAW DFT in our DFT code. rev-vdW-DF2 made the structures and vibrations, from starts that learned potentials proposed, and r²SCAN+rVV10, optB88-vdW and RPBE are single points on those structures. optB88-vdW is close kin to rev-vdW-DF2, so their agreement shows little, and RPBE has no dispersion, so it binds large fragments too weakly. A star marks what is adsorbed. Each fragment is alone in its cell on a clean face, where a film that grows is crowded and rough. Energies are electronic, with no zero-point energy unless they say so. The slab is Mo72N36, with its lowest 72 atoms held, in a cell of 1.08 nm² by 27.5 Å, with a dipole correction. Its k-mesh is 2×2 shifted for structures and 3×3 shifted for energies, which are extrapolated from a Gaussian smearing of 0.2 eV. Each energy had a search for lower electronic states. rev-vdW-DF2's also tested for a magnet, and the other methods have spin only where it found one. Wavenumbers are with the slab held still, so by the reduced mass the stretch of a bond to one of its atoms is too low, by up to about half where that atom is much the lighter. Reactants and products are each at their lowest found, and apart, from runs that aren't among those timed here. Atoms count as bonded within 1.22 times the sum of their covalent radii plus 0.1 Å, and hollows of different stacking aren't told apart.", "search": "The learned potential PET-MAD began 18 scans and 40 guesses with the bonds half made, and refined the lowest, which it also tried at 24 other places. Another learned potential climbed from 32 copies of the lowest tops. DFT tried 3 of the lowest paths, and a lower one may exist. Moves between sites and conformers are taken to be faster than the step. One calculator jumped between all these structures, which is the likely cause of any warning on its trajectory's energy.", "known_errors": ["Against 15 barriers of small molecules on Ru, Rh, Ir and NiAl, derived from measurements (three are those of functionals that match molecular beams, one of them RPBE), the mean absolute error was 0.41 eV (46% of the mean size) in rev-vdW-DF2, 0.50 (55%) in r²SCAN+rVV10, 0.35 (39%) in optB88-vdW and 0.16 (18%) in RPBE. On average rev-vdW-DF2 put the 7 from the gas 0.56 eV (77%) too low, the 5 splittings on the surface 0.29 eV (31%) too low and the 3 recombinations 0.28 eV (22%) too high. In rev-vdW-DF2, 29 differences between them of over 0.2 eV (0.87 on average) were 58% off, and 86% had the right sign. So rev-vdW-DF2 missed our pass mark (0.2 eV and 25%, with differences under 50% off and 85% right in sign). RPBE met it. Trends between faces are barely tested. No measured case had a halogen, a precursor or a large ligand, or was on Mo or a silicide.", "In all 26 whole reactions that were checked against tabulated enthalpies (of metal halides, carbonyls and RuO₄), all four methods put the way from the gaseous precursor to the film too far uphill, by a mean 1.6 to 1.9 eV a molecule (47% to 57% of the mean size). Their spread doesn't show this error, and how it's shared among the steps is unknown.", "A random 162 steps were searched again on PET-MAD alone, about three times as hard and from another seed. In rev-vdW-DF2 its top was over 0.1 eV lower (about 14% of a typical barrier) in 24, and that much higher in 11. Only 10 of the lower ones were converged saddles that lead to the products, and those were at most 0.5 eV lower.", "As a test of the program alone, VASP made r²SCAN+rVV10 single points on the same structures for 1099 steps of smaller fragments without spin. Its barriers differed from our DFT code's by a mean 0.004 eV (0.6% of their mean size), and by at most 0.03."], "outcome": "The top is a saddle that was converged on DFT's forces, with a negative curvature along its mode. DFT relaxations from its two sides gave the structures before and after it. Those could stop at 0.05 eV/Å, so either may be a shelf and no true minimum.", "top_above_the_reactants_eV": {"rev-vdW-DF2": 1.14, "r²SCAN+rVV10": 1.17, "optB88-vdW": 1.12, "RPBE": 1.07, "range": "0.10 eV, 9% of their mean size (0.05 eV without RPBE)"}, "reaction_energy_eV": {"rev-vdW-DF2": 0.29, "r²SCAN+rVV10": 0.39, "optB88-vdW": 0.26, "RPBE": 0.54, "range": "0.28 eV, 76% of their mean size (0.13 eV without RPBE)", "signs": "agree"}, "rates": {"about": "By transition-state theory, at kT/h over the highest in free energy of the top and the two sides, with no tunnelling, diffusion or count of equivalent paths. Where two fragments meet, a constant is per site, and is to be multiplied by both coverages. The adsorbate's atoms vibrate harmonically on a rigid slab, with imaginary modes and those under 50 cm⁻¹ raised to that, which understates the entropy of what is loosely bound.", "°C": [200, 300, 400], "forward": {"rev-vdW-DF2_zero_point_change_to_the_top_eV": -0.09, "rev-vdW-DF2_prefactor_over_the_top_at_300_°C_per_s": "1.1e+13", "log10_rate_constant_per_s": {"rev-vdW-DF2": [1.8, 3.8, 5.2], "r²SCAN+rVV10": [1.4, 3.5, 4.9], "optB88-vdW": [1.9, 3.9, 5.3], "RPBE": [2.5, 4.4, 5.7], "range": [1.1, 0.9, 0.8], "range_without_RPBE": [0.5, 0.4, 0.4]}}, "backward": {"rev-vdW-DF2_zero_point_change_to_the_top_eV": -0.08, "rev-vdW-DF2_prefactor_over_the_top_at_300_°C_per_s": "2.4e+13", "log10_rate_constant_per_s": {"rev-vdW-DF2": [5.1, 6.6, 7.7], "r²SCAN+rVV10": [5.8, 7.1, 8.1], "optB88-vdW": [4.9, 6.4, 7.5], "RPBE": [8.6, 9.4, 10.1], "range": [3.7, 3.0, 2.6], "range_without_RPBE": [0.9, 0.7, 0.6]}}}, "in_rev-vdW-DF2": {"apart": {"Mo(HN(CH3)2)N*": "Mo to 4 Mo and 1 N; N to 2 Mo", "MoN*": "Mo to 4 Mo; N to 2 Mo", "HN(CH3)2*": "N to 1 Mo"}, "along_the_path": {"before": {"eV_against_the_top_on_the_structures_mesh": -1.12, "parting_Mo1–N6_Å": 2.24, "bonded": "Mo to 4 Mo; N to 2 Mo"}, "top": {"eV_against_the_top_on_the_structures_mesh": 0.0, "parting_Mo1–N6_Å": 3.07, "bonded": "Mo to 4 Mo; N to 2 Mo"}, "after": {"eV_against_the_top_on_the_structures_mesh": -0.77, "parting_Mo1–N6_Å": 4.04, "bonded": "Mo to 4 Mo; N to 1 Mo; N to 2 Mo"}}, "at_the_top": {"bonds_to_the_slab_Å": {"Mo1–Mo(s)": [2.45, 2.5, 3.04, 3.13], "N12–Mo(s)": [2.09, 2.11]}, "own_bonds_Å": {"C2–N6": 1.46, "Mo1–C8": 2.58, "N6–C8": 1.44, "Mo1–N12": 1.82}, "bader_charge_e": -0.48, "bader_charges_e": {"Mo1": 0.72, "C2": 0.34, "N6": -0.99, "C8": 0.27, "N12": -1.17}, "work_function_eV": {"clean": 4.15, "with_it": 3.35}, "d_band_centre_of_the_bonded_atoms_when_clean_eV": -0.3, "largest_move_of_a_slab_atom_Å": 0.21, "wavenumbers_cm-1": "118i 41 57 73 102 120 162 166 210 249 319 342 390 429 673 729 919 999 1058 1127 1148 1216 1347 1408 1423 1430 1448 1459 1466 2679 2749 2850 2864 2959 3004 3393", "structure_Å": "Mo1 0.00 0.00 1.47; C2 -3.13 -1.78 3.56; H3 -2.42 -2.60 3.36; H4 -3.31 -1.74 4.66; H5 -4.08 -2.03 3.06; N6 -2.59 -0.54 3.01; H7 -3.30 0.20 2.97; C8 -1.38 -0.09 3.64; H9 -1.42 0.07 4.74; H10 -0.58 -0.87 3.50; H11 -1.08 0.90 3.21; N12 1.82 0.04 1.35; Mo(s) 2.24 1.43 -0.20; Mo(s) -0.73 -1.49 -0.33; Mo(s) 2.17 -1.34 -0.18; Mo(s) -0.70 1.70 -0.23"}}, "doubts": ["Some of these results are doubtful; see the notes after them."], "notes_on_the_results": {"doubts": ["Mo(HN(CH3)2)N* had the program's warning on its electronic state: density in vacuum."]}, "run_times": ["a search for a fragment's poses with the learned potential PET-MAD (120 atoms): 2,028 s on 16 vCPUs (Intel Xeon).", "a search for a step's saddles with the learned potential PET-MAD (120 atoms): 1,466 s on 16 vCPUs (AMD EPYC).", "rev-vdW-DF2 search for a saddle and its ends in our DFT code, with the learned potential PET-MAD choosing the steps, 2 runs (120 atoms): 928 to 2,455 s each on 16 vCPUs (AMD EPYC, Intel Xeon).", "rev-vdW-DF2 relaxation of a slab in our DFT code (108 atoms): 56 s on 16 vCPUs (AMD EPYC).", "rev-vdW-DF2 single point on a slab in our DFT code, with a search for lower electronic states, 3 runs (108 to 120 atoms): 31 to 1,487 s each on 16 vCPUs (AMD EPYC, Intel Xeon).", "r²SCAN+rVV10 single point on a slab in our DFT code, with a search for lower electronic states, 2 runs (108 to 120 atoms): 225 to 227 s each on 16 vCPUs (AMD EPYC).", "optB88-vdW single point on a slab in our DFT code, with a search for lower electronic states, 2 runs (108 to 120 atoms): 95 to 107 s each on 16 vCPUs (AMD EPYC, Intel Xeon).", "RPBE single point on a slab in our DFT code, with a search for lower electronic states, 2 runs (108 to 120 atoms): 79 to 122 s each on 16 vCPUs (AMD EPYC, Intel Xeon).", "searches for saddles and their ends with a learned potential, and not DFT (120 atoms): 27 s on one shared H100.", "rev-vdW-DF2 force constants of an adsorbate by finite differences in our DFT code, 2 runs (120 atoms): 837 to 1,553 s each on 16 vCPUs (AMD EPYC, Intel Xeon)."]}